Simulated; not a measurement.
{"formula": "YBO2Se", "space_group": "Cmc2_1", "property": "surface energy and band edges", "of": {"face": "(1 3 0)", "termination": "Se, with O at 0.10 Å beneath it as cut"}, "method": {"name": "r²SCAN on a slab, with HSE06 for the band edges that are marked so", "program": "dft", "known_error": "In our tests on ten faces, ionisation energies were on average 0.4 eV off in HSE06 and 0.8 in r²SCAN, and up to 1.1 and 1.7 too low (MgO), and seven faces' affinities 0.3 and 0.4 eV off on average, and up to 0.9 and 1.2; the surface energy is untested."}, "notes": ["The cut parts groups that share a corner in the crystal, and leaves the bridging O on only one of them. Such a face may bond again in a way that wasn't found, and lie much lower.", "The cut breaks 4.1 B–O (1.38 Å) and 4.1 Y–Se (2.82 Å) bonds per nm², for the two new faces together.", "The slab is bare and stoichiometric. A learned potential (PET-OMat) chose its cut and starting positions, from which r²SCAN relaxed it, with its middle held. A reconstruction may have been missed.", "The remaining notes are on the crystal's structure and ground state.", "The gap in r²SCAN is typically 20 to 30% too narrow, by our tests."], "caution": "Some of these results are doubtful; see the notes after them.", "values": {"surface_energy_J_per_m2": 0.87, "ionisation_energy_eV": 6.28, "electron_affinity_eV": 3.51, "ionisation_energy_hse06_eV": 6.59, "electron_affinity_hse06_eV": 3.31, "gap_at_face_eV": 2.77, "tensile_surface_stress_averaged_over_directions_N_per_m": 0.3, "outer_atoms_move_out_from_slab_middle_A": {"Se": -0.1}}, "structure": {"cell": {"a": 5.635, "b": 16.49, "c": 4.18}, "sites": [["Y", "4a", 0, 0.1805, 0], ["B", "4a", 0, 0.0403, 0.4118], ["O", "4a", 0, 0.0315, 0.0808], ["O", "4a", 0, 0.116, 0.5155], ["Se", "4a", 0, 0.31, 0.5076]], "relaxed_in": "r²SCAN", "starting_structure": "a calculated one from the Open Quantum Materials Database", "slab": {"atoms": 100, "thickness_A": 19.7, "surface_cell": {"a": 8.36, "b": 11.81, "gamma": 90.0}}}, "ground_state": {"method": "r²SCAN", "program": "dft", "energy_above_hull_meV_per_atom": 0, "magnetic_order": "none"}, "notes_on_the_results": {"notes": ["Relaxing doubles the face's cell.", "It moves O atoms by up to 3.1 Å, so the values are of a face that has rearranged, and may no longer end as it was cut."]}, "run_times": {"this_property": ["The learned potential PET-OMat, first guess at the structure, which DFT may not use (10 atoms): 8 s on 4 vCPUs (Intel Xeon).", "The learned potential PET-OMat, screening and relaxations of candidate slabs, 3 runs (at most 128 atoms): from 55 s (1 face) to 4.0 min (13 faces) on 16 vCPUs (Intel Xeon), summing to 7.4 min.", "r²SCAN relaxation in a fixed cell, 6 runs (cell with vacuum): from 24 s (30 atoms, 8 k-points, 7 steps) to 1.8 min (100 atoms, 4 k-points, 8 steps) on 16 vCPUs (AMD EPYC), summing to 5.5 min.", "r²SCAN single point, 6 runs (cell with vacuum): from 18 s (30 atoms, 15 k-points) to 2.4 min (100 atoms, 6 k-points) on 16 vCPUs, summing to 4.5 min.", "r²SCAN single point, 6 runs: from 10 s (10 atoms, 75 k-points) to 79 s (40 atoms, 10 k-points, cell with vacuum) on 4 vCPUs (AMD EPYC), summing to 3.0 min.", "r²SCAN single point with band energies, 3 runs (cell with vacuum): from 56 s (40 atoms, 15 k-points, bands at 26 k-points) to 3.0 min (100 atoms, 6 k-points, bands at 17 k-points) on 16 vCPUs (AMD EPYC), summing to 5.3 min.", "r²SCAN single point with band energies, 2 runs (10 atoms, bands at 1 k-point): 9 s (36 k-points) and 10 s (48 k-points) on 4 vCPUs (AMD EPYC).", "HSE06 single point with band energies (10 atoms, 48 k-points, bands at 2 k-points): 24 s on 16 vCPUs (AMD EPYC).", "HSE06 single point, 3 runs (cell with vacuum): from 5.0 min (40 atoms, 3 k-points) to 38 min (60 atoms, 4 k-points) on 16 vCPUs (AMD EPYC), summing to 48 min.", "Together these used 19 vCPU-hours.", "These runs were for 3 cuts of its faces together."]}}